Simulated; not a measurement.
{"formula": "Ge3N4", "space_group": "Fd-3m", "property": "a first look at the mean thermal expansion and, from orthorhombic up, each axis's", "method": {"name": "quasi-harmonic phonons in a learned potential, starting from the crystal as relaxed in r²SCAN", "program": "the learned potential PET-MAD", "settings": {"potential": "PET-MAD"}, "run_in": "PET-MAD", "by_quantity": ["bulk modulus: PET-MAD, Reuss's bound at 300 K, on a structure that the potential relaxed and DFT didn't", "Grüneisen parameter, linear thermal expansion: PET-MAD, quasi-harmonic to first order, on a structure that the potential relaxed and DFT didn't, at 300 K", "heat capacity: PET-MAD, quasi-harmonic to first order, at constant pressure, on a structure that the potential relaxed and DFT didn't, at 300 K", "mean linear thermal expansion: PET-MAD, quasi-harmonic to first order, on a structure that the potential relaxed and DFT didn't"], "in_general": "The potential, not DFT, relaxes the crystal, whose phonons are calculated with it pulled and pushed. Grüneisen's relation gives the expansion, at the volume of 0 K. A potential's phonons can change erratically with strain. Which axis expands most is often wrong. The potential gives the forces and stresses. Our own scripts relax the crystal and take its compliance and force constants by finite differences, phonopy interpolates those, and the scripts sum over the modes.", "caveats": ["This first-order formula was chosen here over the full quasi-harmonic one because it matched measured expansions better, and this crystal may have been among those compared."]}, "values": {"mean_linear_thermal_expansion_at_300_K_by_a_learned_potential_in_10⁻⁶/K": 5.6, "mean_linear_thermal_expansion_from_300_to_1000_K_by_a_learned_potential_in_10⁻⁶/K": 7.4, "mean_Grüneisen_parameter_at_300_K_by_a_learned_potential": 1.37, "thermal_pressure_coefficient_at_300_K_by_a_learned_potential_in_MPa/K": 3.84, "Reuss_bulk_modulus_at_300_K_by_a_learned_potential_in_GPa": "224.0 (and 235.6 at 0 K without vibrations)", "heat_capacity_at_constant_pressure_at_300_K_by_a_learned_potential_in_J/(K·mol_of_atoms)": 17.0, "thermal_expansion_along_a_at_300_K_by_a_learned_potential_in_10⁻⁶/K": 5.6, "thermal_expansion_along_b_at_300_K_by_a_learned_potential_in_10⁻⁶/K": 5.6, "thermal_expansion_along_c_at_300_K_by_a_learned_potential_in_10⁻⁶/K": 5.6}, "structure": {"origin_choice": 2, "cell": {"a": 8.215}, "sites": [["Ge", "8a", 0.125, 0.125, 0.125], ["Ge", "16d", 0.5, 0.5, 0.5], ["N", "32e", 0.2581, 0.2581, 0.2581]], "relaxed_in": "r²SCAN", "starting_structure": "a calculated one from the Materials Project"}, "notes_on_the_results": {"notes": ["Thermal expansion, quasi-harmonic to first order, in the learned potential PET-MAD, which learned r²SCAN. The potential itself relaxed the crystal, to 9.87 Å³ per atom, and every value here is for that structure, which DFT didn't relax. The phonons are on a dense mesh, with the crystal pulled and pushed a little. It leaves out electrons, spins, defects, melting and other changes of phase, and any anharmonicity beyond the modes' shift with strain.", "At 300 K the mean linear coefficient is 5.6 × 10⁻⁶/K. The mean coefficient is 1.6 at 100 K, 4.0 at 200 K, 6.6 at 400 K, 7.2 at 500 K, 7.8 at 700 K, 8.1 at 1000 K and 8.3 at 1300 K, and averages 7.4 from 300 to 1000 K. The modes and the stiffness are kept as at 0 K, so a real crystal's coefficient usually rises further when hot.", "At 300 K the coefficient is the mean Grüneisen parameter, 1.37, times the heat capacity, 2.81 J/(K cm³), over three times the bulk modulus, 226.7 GPa by Reuss's bound, all at the volume that zero-point motion gives at 0 K. The first two multiply to the thermal pressure coefficient, by which the pressure rises at fixed volume: 3.84 MPa/K.", "The lowest third of the modes, at 206 cm⁻¹ on average and with 94% of their kinetic energy on Ge, have a Grüneisen parameter of 1.34, and add 2.5 × 10⁻⁶/K to the mean coefficient. For the middle third (69% on N, and so perhaps on both sides of a gap in the spectrum) those are 1.29 and 1.8, and for the highest (689 cm⁻¹, 96% on N) 1.52 and 1.4.", "Zero-point motion changes the static crystal's volume by +0.84%, and warming to 300 K by a further +0.25%. That takes the bulk modulus from the static crystal's 235.6 GPa to 224.0. The heat capacity at 300 K is 16.8 J/(K·mol of atoms) at constant volume, and 17.0 at constant pressure."]}, "run_times": {"this_calculation": ["The learned potential PET-MAD, relaxation (14 atoms): 9 s on 4 vCPUs (AMD EPYC).", "The learned potential PET-MAD, relaxation, and quasi-harmonic phonons in supercells (14-atom unit cell): 62 s on 4 vCPUs (AMD EPYC).", "Together these used 4.7 vCPU-minutes."]}}